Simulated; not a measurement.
{"conductor": "CuAl2 (θ phase)", "boundary": "Σ5 (310)[001] symmetric tilt boundary", "disorientation_deg": 36.9, "guest": "Ti in place of Al", "series": ["The resistance that guests add to the Σ5 (310)[001] symmetric tilt boundary of CuAl2 (θ phase)", "The resistance that Ti adds to conductors' grain boundaries"], "method": "Landauer transmission at zero bias between two semi-infinite perfect crystals, from plane-wave PAW DFT in our DFT code, in r²SCAN, PBEsol and LAK (the meta-GGA of Lebeda, Aschebrock and Kümmel), all on one structure. The junction's potential comes from a slab of 162 atoms, with about 15 Å or more of each crystal, k-points that span 38 Å or more, a Gaussian smearing of 0.1 eV and no search for lower electronic states. Each crystal's potential comes from a bulk run of its own. The plane waves fade out smoothly around 450 eV in r²SCAN, 360 eV in PBEsol and 570 eV in LAK. The conductance per area, G, is averaged over the electrons' energies at 300 K, with the atoms at rest, and is summed over 1,060 inequivalent k-points in r²SCAN, which the program refined. With G₁ and G₂ the perfect crystals' ballistic conductances, the specific resistance is 1/G − (1/G₁ + 1/G₂)/2, a formula that takes the arriving electrons' directions to be randomised. 1 fΩ m² is 10⁻¹⁵ Ω m². Those sizes and methods are of the cell with 2.2 guests per nm². The clean boundary has the same cutoffs, in its own repeat.", "structure_found_by": "The clean boundary is flat, ordered and at 0 K. 829 trials on interatomic potentials, ranked by the learned potential PET-MAD, proposed its forms, at the crystal's own composition. r²SCAN relaxed the best in a periodic bicrystal, whose boundaries are about 13 Å apart, and this is the lowest that ended soundly, or the simplest that ties with it. It was then set between two perfect crystals at r²SCAN's lattice, which were held at the offset of that bicrystal's grains, and r²SCAN relaxed the 21 Å between them again, in a slab with about 7 Å or more of each. At 1.1 guests per nm², a learned potential proposed the guest's sites, r²SCAN relaxed 7 of them, and the lowest sound one was taken. Each denser cell starts from that site in a smaller repeat, with no new search, so it needn't be the lowest form at its coverage, and whether it would form wasn't calculated. Every cell was relaxed as a bicrystal with guests at one of its two boundaries, whose grains could part and slide, and then between perfect crystals as the clean one was. The guests are an ordered array, and not a random one. The dilute guest had no moment over 0.1 μB, so no cell has spin.", "tests": "On 15 ordered grain boundaries in 11 conductors, 25 Å of each crystal in the slab changed the resistance by at most 0.5%. Relaxing a region about 10 Å thicker around each of those boundaries changed its resistance by at most 2%. As a second code, SIESTA with TBtrans repeated 200 of our smaller ordered boundaries in PBEsol, on the same structures and by the same formula. Of those, 95 had a guest, and 183 were drawn at random. It gave no result on 2 more. Our DFT code's whole resistance differed from SIESTA's by a median 1.3%, and by at most 20%. In seven null tests, in which the guest was the host's own atom in a shaken supercell, the resistance came within 1.5% of the clean boundary's, and our margin for a real change is twice that. Without the refined run, what the guests add in the main method moved by a median 0.2% of the clean boundary's resistance, and by at most 3%, in 51 cells of 19 cases. A null test at copper's coherent twin was then 3.6% off, so without that run the margin is 7% at a boundary that reflects under a tenth.", "lab_check": "We found no usable measurement of what a known amount of an impurity adds to a boundary's resistance. On elemental metals' clean boundaries this method missed its lab check, as in earlier studies, since real polycrystals resisted up to several times as much.", "doubts": ["Some of these results are doubtful; see the notes after them."], "the_dilute_site": {"about": "In r²SCAN, PBEsol and RPBE, on r²SCAN's structures, scaled to each method's lattice, at a fixed length and at 0 K. A negative energy favours the boundary over the guest's lowest such site in the bulk. In 20 tests, twice the area moved such an energy by about 0.04 eV on average (3 to 6% of the mean size), and by 0.2 eV at most. The lab check above isn't of these energies.", "sort": "in place of Al", "distance_from_the_boundary's_plane_A": 0.0, "segregation_energy_eV": {"r²SCAN": -0.51, "PBEsol": -0.44, "RPBE": -0.41}}, "by_coverage": [{"guests_per_nm2": 1.1, "guests'_spacing_along_their_rows_and_between_those_A": [9.6, 9.5], "doubts": ["Some of these results are doubtful; see the notes after them."], "results": {"r²SCAN": {"specific_resistance_fOhm_m2": 0.645, "conductance_per_fOhm_m2": 0.5798, "perfect_crystal's_ballistic_conductance_per_fOhm_m2": 0.926, "percent_of_channels_reflected": 37.4, "program's_estimate_of_the_k_sum's_error_in_the_conductance_percent": 0.7}, "PBEsol": {"specific_resistance_fOhm_m2": 0.623, "conductance_per_fOhm_m2": 0.5993, "perfect_crystal's_ballistic_conductance_per_fOhm_m2": 0.957, "percent_of_channels_reflected": 37.3, "program's_estimate_of_the_k_sum's_error_in_the_conductance_percent": 0.6}, "LAK": {"specific_resistance_fOhm_m2": 0.66, "conductance_per_fOhm_m2": 0.5687, "perfect_crystal's_ballistic_conductance_per_fOhm_m2": 0.91, "percent_of_channels_reflected": 37.5, "program's_estimate_of_the_k_sum's_error_in_the_conductance_percent": 0.7}}, "clean_boundary's_specific_resistance_fOhm_m2": {"r²SCAN": 0.502, "PBEsol": 0.447, "LAK": 0.524}, "added_resistance_fOhm_m2": {"r²SCAN": 0.143, "PBEsol": 0.176, "LAK": 0.136}, "added_as_percent_of_the_clean": {"r²SCAN": 28, "PBEsol": 39, "LAK": 26}, "agreement": "All 3 methods with a value have it raise the resistance, by 26% to 39%.", "in_r²SCAN": {"guest's_neighbours_within_1.25_times_its_shortest_bonds_A": {"Al": [2.71, 2.72, 2.82, 2.82, 2.92, 2.94, 3.06, 3.25, 3.25, 3.31, 3.31], "Cu": [2.93, 2.93, 2.93, 2.93]}, "widening_over_the_clean_boundary_A": -0.02, "grains'_slide_from_the_start_A": 0.0, "largest_change_in_a_distance_under_3.5_A_from_the_start_A": 0.02, "guest's_Bader_charge_e": 1.09}, "notes_on_the_results": {"doubts": ["In r²SCAN and PBEsol and LAK this cell or the clean one lacks the second, refined self-consistent run, so their difference is less sure."]}}, {"guests_per_nm2": 2.2, "guests'_spacing_along_their_rows_and_between_those_A": [4.8, 9.5], "doubts": ["Some of these results are doubtful; see the notes after them."], "results": {"r²SCAN": {"specific_resistance_fOhm_m2": 0.833, "conductance_per_fOhm_m2": 0.5221, "perfect_crystal's_ballistic_conductance_per_fOhm_m2": 0.924, "percent_of_channels_reflected": 43.5, "program's_estimate_of_the_k_sum's_error_in_the_conductance_percent": 0.9}, "PBEsol": {"specific_resistance_fOhm_m2": 0.811, "conductance_per_fOhm_m2": 0.5383, "perfect_crystal's_ballistic_conductance_per_fOhm_m2": 0.956, "percent_of_channels_reflected": 43.7, "program's_estimate_of_the_k_sum's_error_in_the_conductance_percent": 0.8}, "LAK": {"specific_resistance_fOhm_m2": 0.845, "conductance_per_fOhm_m2": 0.5137, "perfect_crystal's_ballistic_conductance_per_fOhm_m2": 0.907, "percent_of_channels_reflected": 43.4, "program's_estimate_of_the_k_sum's_error_in_the_conductance_percent": 0.9}}, "clean_boundary's_specific_resistance_fOhm_m2": {"r²SCAN": 0.502, "PBEsol": 0.447, "LAK": 0.524}, "added_resistance_fOhm_m2": {"r²SCAN": 0.331, "PBEsol": 0.364, "LAK": 0.321}, "added_as_percent_of_the_clean": {"r²SCAN": 66, "PBEsol": 81, "LAK": 61}, "agreement": "All 3 methods with a value have it raise the resistance, by 61% to 81%.", "in_r²SCAN": {"guest's_neighbours_within_1.25_times_its_shortest_bonds_A": {"Al": [2.71, 2.71, 2.81, 2.81, 3.01, 3.02, 3.02, 3.3, 3.3, 3.3, 3.3], "Cu": [2.91, 2.91, 2.91, 2.91]}, "widening_over_the_clean_boundary_A": -0.02, "grains'_slide_from_the_start_A": 0.0, "largest_change_in_a_distance_under_3.5_A_from_the_start_A": 0.12, "guest's_Bader_charge_e": 1.06}, "notes_on_the_results": {"doubts": ["In r²SCAN and PBEsol and LAK this cell or the clean one lacks the second, refined self-consistent run, so their difference is less sure."]}}], "the_boundary": {"about": "In r²SCAN, for the clean boundary in the periodic bicrystal. A bond joins unlike atoms within 3.2 Å. An atom is disturbed if its neighbours lie, as a root mean square, over a tenth of the shortest bond from their places in either grain.", "lattice_constants_A": [6.001, 6.001, 4.8], "energy_J_m2": 0.273, "excess_volume_A3_per_A2": 0.07, "repeat's_area_A2": 45.5, "the_boundary's_plane_is": "a mirror", "disturbed_atoms_per_nm2": 22.0, "net_bonds_missing_per_nm2": 0.0, "shortest_distances_A": {"bicrystal": {"Al–Al": 2.64, "Al–Cu": 2.38, "Cu–Cu": 2.35}, "bulk": {"Al–Al": 2.7, "Al–Cu": 2.56, "Cu–Cu": 2.4}}}, "structure_at_2.2_guests_per_nm2": {"guest's_place_among_the_atoms_between_counted_from_0": 30, "repeat_in_the_plane_A": [[4.7997, 0.0, 0.0], [2.3999, 9.4891, 0.0]], "lower_crystal": {"fills_the_heights_below_A": 2.875, "vectors_A": [[4.7997, 0.0, 0.0], [-2.3999, 9.4891, 0.0], [-2.3999, 3.7956, 1.8978]], "atoms_A": [["Cu", 5.996, 8.536, 3.824], ["Cu", 8.395, 8.536, 3.824], ["Al", 4.796, 5.085, 5.982], ["Al", 7.196, 10.089, 5.462], ["Al", 4.796, 8.276, 6.067], ["Al", 7.196, 6.898, 5.377]]}, "atoms_between_A": [["Al", 4.796, 3.102, 3.482], ["Al", 4.796, 6.301, 3.549], ["Cu", 5.997, 8.538, 3.82], ["Cu", 3.595, 8.538, 3.82], ["Al", 2.396, 1.285, 4.088], ["Al", 2.396, 4.478, 4.17], ["Al", 2.396, 6.898, 5.362], ["Al", 4.796, 0.6, 5.463], ["Cu", 1.198, 2.838, 5.726], ["Cu", 3.594, 2.838, 5.726], ["Al", 4.796, 5.079, 5.962], ["Al", 4.796, 8.285, 6.063], ["Al", 2.396, 1.199, 7.287], ["Al", 2.396, 4.399, 7.348], ["Cu", 3.596, 6.64, 7.592], ["Cu", 5.996, 6.64, 7.592], ["Al", 2.396, 8.887, 7.868], ["Al", 4.796, 2.555, 7.959], ["Al", 4.796, 4.999, 9.129], ["Al", 4.796, 8.197, 9.223], ["Cu", 3.597, 0.934, 9.545], ["Cu", 1.195, 0.934, 9.545], ["Al", 2.396, 3.186, 9.765], ["Al", 2.396, 6.375, 9.798], ["Al", 2.396, 8.74, 11.066], ["Al", 4.796, 2.582, 11.104], ["Cu", 3.568, 4.773, 11.338], ["Cu", 1.225, 4.773, 11.338], ["Al", 4.796, 6.961, 11.647], ["Al", 2.396, 0.653, 11.809], ["Ti", 2.396, 3.014, 13.333], ["Al", 2.396, 6.021, 13.333], ["Al", 4.796, 4.267, 13.333], ["Al", 4.796, 1.175, 13.333], ["Cu", 6.009, 8.389, 13.333], ["Cu", 3.583, 8.389, 13.333], ["Al", 2.396, 0.653, 14.857], ["Al", 4.796, 6.961, 15.019], ["Cu", 1.225, 4.773, 15.328], ["Cu", 3.568, 4.773, 15.328], ["Al", 4.796, 2.581, 15.562], ["Al", 2.396, 8.739, 15.6], ["Al", 2.396, 6.374, 16.868], ["Al", 2.396, 3.185, 16.901], ["Cu", 1.195, 0.934, 17.121], ["Cu", 3.597, 0.934, 17.121], ["Al", 4.796, 8.197, 17.443], ["Al", 4.796, 4.998, 17.537], ["Al", 4.796, 2.554, 18.707], ["Al", 2.396, 8.886, 18.798], ["Cu", 5.997, 6.639, 19.074], ["Cu", 3.596, 6.639, 19.074], ["Al", 2.396, 4.398, 19.318], ["Al", 2.396, 1.198, 19.379], ["Al", 4.796, 8.284, 20.603], ["Al", 4.796, 5.078, 20.704], ["Cu", 3.595, 2.836, 20.94], ["Cu", 1.198, 2.837, 20.94], ["Al", 4.796, 0.598, 21.203], ["Al", 2.396, 6.897, 21.304], ["Al", 2.396, 4.477, 22.496], ["Al", 2.396, 1.284, 22.578], ["Cu", 3.595, 8.537, 22.846], ["Cu", 5.997, 8.537, 22.846], ["Al", 4.796, 6.299, 23.117], ["Al", 4.796, 3.101, 23.184]], "upper_crystal": {"fills_the_heights_above_A": 23.791, "vectors_A": [[-4.7997, 0.0, 0.0], [2.3999, -9.4891, 0.0], [2.3999, -3.7956, 1.8978]], "atoms_A": [["Cu", 1.196, 0.943, 17.149], ["Cu", -1.203, 0.943, 17.149], ["Al", 2.396, 4.394, 19.306], ["Al", -0.004, -0.61, 18.786], ["Al", 2.396, 1.203, 19.391], ["Al", -0.004, 2.581, 18.702]]}}, "notes_on_the_results": {"doubts": ["Its disturbed atoms lie in separate layers, or spread over more than 9 Å, so it may include a fault beside the named boundary, and its values are those of the whole."]}, "run_times": ["r²SCAN relaxation between two leads, in our DFT code (114 atoms): 16 s on one H200.", "r²SCAN relaxation of a bicrystal and its third vector, in our DFT code, 2 runs (84 to 168 atoms): 58 to 224 s each on 32 vCPUs (AMD EPYC 9755, Intel Xeon).", "r²SCAN relaxation of a bicrystal and its third vector, in our DFT code, 2 runs (84 to 168 atoms): 10 to 11 s each on one H100.", "r²SCAN relaxation between two leads, in our DFT code, 2 runs (114 to 228 atoms): 114 to 304 s each on 32 vCPUs (AMD EPYC 9755, Intel Xeon).", "r²SCAN transmission in our DFT code, 2 runs (162 to 324 atoms): 82 to 351 s each on one H100.", "PBEsol transmission in our DFT code (324 atoms): 277 s on one H100.", "LAK transmission in our DFT code, 2 runs (162 to 324 atoms): 117 to 484 s each on one H100.", "PBEsol transmission in our DFT code, 2 runs (162 atoms): 914 to 1,448 s each on 32 vCPUs (AMD EPYC, AMD EPYC 9755).", "r²SCAN transmission in our DFT code (162 atoms): 2,442 s on 32 vCPUs (AMD EPYC 9755).", "LAK transmission in our DFT code (162 atoms): 2,315 s on 32 vCPUs (AMD EPYC)."]}